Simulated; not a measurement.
{"formula": "Ag2GaAlSe4", "space_group": "I-4", "property": "point defect", "of": {"defect": "Mg on Al's site"}, "method": {"name": "r²SCAN+rVV10 supercell at one k-point, searched from several starting structures in PBEsol, corrected for its size, and set against HSE06's band edges", "program": "VASP 6.6.1, with our DFT code for the band edges and the permittivity, and pydefect 0.10.1 for the correction", "known_error": "Twenty-four acceptors' levels were 0.26 eV from measured ones on average, and mostly too deep; formation energies were 0.5 eV off for Schottky and Frenkel pairs, nearly all in halides, and a like calculation of neutral oxygen vacancies was 0.8 eV off."}, "notes": ["Charges from +1 to −1 were calculated, in a supercell of 48 atoms whose images lie 10.9 Å apart. There, at one mean-value k-point, away from Γ, VASP relaxed nine defect structures with PBEsol, and then, with r²SCAN+rVV10, the best at each charge that the defect held. A relaxation stops, often at its first step in the second functional, once it is predicted to gain under 4 meV more in the first or 8 meV in the second, and that gain is counted. One that runs out of steps may have up to 50 meV left. The size correction (after Kumagai and Oba) uses a static permittivity of 9.2 to 9.4 by axis.", "The remaining notes are on the crystal's structure and ground state.", "r²SCAN+rVV10 puts Cu's and Ag's filled d levels too high, so such a compound's gap is typically 0.6 to 1.1 eV too narrow, and can close."], "caution": "Some of these results are doubtful; see the notes after them.", "values": {"host_band_gap_eV": 1.88, "stable_charges": [0, -1], "further_charges_may_be_stable": true, "transition_levels": [{"charges": "0/-1", "above_valence_band_eV": null, "below_conduction_band_eV": null}], "formation_energy_with_fermi_level_at_valence_band_top_eV": {"+1": 1.41, "0": null, "-1": 1.25}, "formation_energy_with_fermi_level_in_mid_gap_eV": 0.31, "growth_for_these_energies": {"favours_the_defect": "most", "chemical_potentials_from_elements_at_0_K_eV": {"Mg": -2.88, "Al": -2.56}, "in_equilibrium_with": ["solid AgAlSe₂ from the Materials Project", "solid AgGaSe₂ from the Materials Project", "solid MgSe from the Materials Project", "solid MgSe₂ from the Materials Project", "solid Ag₉GaSe₆ from the Materials Project"]}, "unpaired_electrons": {"0": 1, "-1": 0}}, "structure": {"cell": {"a": 5.985, "c": 10.886}, "sites": [["Ag", "2a", 0, 0, 0], ["Ag", "2c", 0, 0.5, 0.25], ["Ga", "2b", 0, 0, 0.5], ["Al", "2d", 0, 0.5, 0.75], ["Se", "8g", 0.2163, 0.2509, 0.6259]], "relaxed_in": "r²SCAN+rVV10", "starting_structure": "a calculated one from the Open Quantum Materials Database"}, "ground_state": {"method": "r²SCAN+rVV10", "program": "our DFT code", "energy_above_hull_meV_per_atom": 1, "magnetic_order": "none"}, "notes_on_the_results": {"notes": ["Aligned by the mean electrostatic potential, HSE06's valence-band top lies 0.38 eV below r²SCAN+rVV10's, and its conduction-band bottom 0.23 eV above r²SCAN+rVV10's, whose gap is 1.27 eV with the supercell's settings. Unless it is said below, a deep level stays put while those edges move, so its depth changes by that edge's shift.", "It isn't clear whether one of its orbitals shifts with a band edge from r²SCAN to HSE06, which leaves its acceptor level (between 0.08 and 0.46 eV above the valence-band top) unsettled.", "At a charge of −1, it has 4 Se at 2.51 Å, where Al had 4 Se at 2.39 Å. At a charge of 0, with one unpaired electron, it has 4 Se at 2.53 Å, where Al had 4 Se at 2.39 Å.", "These energies put the crystal 1 meV per atom above its competing phases of other formulas, which is within the functional's error, so it is taken as level with them, which narrows the chemical potentials' range or fixes them.", "At a charge of 0 the defect can capture an electron from the conduction-band bottom, which frees 1.42 eV. Its luminescence isn't settled, since its level (0/−1) turns on whether one of its orbitals moves with a band edge, which is in doubt, so these numbers are only for information. The atoms then move, by 1.3 amu^½ Å in mass-weighted distance, and give 0.08 eV to phonons, so the emission peaks at 1.33 eV. Of that relaxation, 0.06 eV is the correction for the cell's size, mostly for the ions' polarisation beyond it. The motion and its forces are only those within the cell. They relax too little within the cell for the phonons' energy to be told from noise, but by a classical estimate the band is 0.16 eV wide at half its height at 300 K. As it came, that energy is 28 meV, for a Huang–Rhys factor of 3.1, which is only for information. The two states' parabolas cross 5.3 eV up, which is the classical barrier to capture without light. Any error in HSE06's gap passes into these energies.", "These further numbers aren't settled. At a charge of 0 the search for a trapped hole found one that is bound by 0.40 eV, but only 15% of it lies on its leading atom. The distortion that traps the hole costs 0.12 eV, so that its light would peak at 1.36 eV.", "These numbers aren't settled, and are only for information. With the Fermi level at the valence-band top, the formation energy came out at 0.79 eV at a charge of 0. Counted from the valence-band top, the runs put the level (0/−1) at 0.46 eV.", "With the Fermi level less than 0.63 eV below the conduction-band bottom its energy is below zero, so it would form until it had pushed the Fermi level back.", "At a charge of +1, where it isn't stable, the last carriers may be the band's own, which only so small a cell holds near the defect. Only the nearest neighbours are listed, so longer bonds may be left out."]}, "run_times": {"this_property": ["Our DFT code, r²SCAN single point, 2 runs (8 atoms): 8 s (4×4×4 k-mesh) and 15 s (200 k-points) on 4 vCPUs (AMD EPYC).", "Our DFT code, r²SCAN single point with band energies, 3 runs (8 atoms): from 9 s (4×4×4 k-mesh, bands at 3 k-points) to 21 s (4×4×4 k-mesh, bands at 62 k-points) on 4 vCPUs (AMD EPYC), summing to 40 s.", "Our DFT code, HSE06 single point with band energies (8 atoms, 75 k-points, bands at 2 k-points): 57 s on 16 vCPUs (AMD EPYC).", "Our DFT code, r²SCAN DFPT Γ-point phonons, permittivity and Born charges with their ground state (8 atoms, 128 k-points, further k-points of its own for the field's response): 78 s on 16 vCPUs (AMD EPYC).", "pydefect, finite-size charge corrections, 17 runs: 2 to 3 s each on 4 vCPUs, summing to 37 s.", "Its runs, timed or not, include those on the perfect crystal, and any on an element, but not those behind its hull of competing phases."]}}